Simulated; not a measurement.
{"formula": "NbN", "space_group": "Fm-3m", "property": "vacancy", "of": {"defect": "N vacancy", "charge": 0}, "method": {"name": "r²SCAN supercell, relaxed in a fixed cell", "program": "dft", "known_error": "In 25 pure metals the vacancy's energy was 0.3 eV from the measured one on average and up to 1.1 eV off; no alloy or metallic compound was checked, and of magnetic compounds only two oxides, whose O vacancies were 0.3 and 0.9 eV too high."}, "notes": ["It is in a supercell of 54 atoms that repeats every 9.4 Å.", "In the compound the chemical potential of N is at most its element's, and wherever it is lower, the vacancy costs less by as much.", "The remaining notes are on the crystal's structure and ground state.", "A real form can lie above another if it is made at high pressure or temperature. DFT can also misrank two forms, as r²SCAN puts rutile above anatase, and hcp Co above bcc."], "caution": "Some of these results are doubtful; see the notes after them.", "values": {"formation_energy_with_its_atom_put_in_its_element_eV": 0.65, "the_same_with_no_atom_moved_eV": 1.39, "element_as": "N₂ molecules", "change_of_net_moment_muB": 0.0}, "structure": {"cell": {"a": 4.411}, "sites": [["Nb", "4a", 0, 0, 0], ["N", "4b", 0.5, 0.5, 0.5]], "relaxed_in": "r²SCAN", "starting_structure": "a measured one from the Crystallography Open Database"}, "ground_state": {"method": "r²SCAN", "program": "dft", "energy_above_hull_meV_per_atom": 231, "magnetic_order": "none"}, "notes_on_the_results": {"notes": ["Relaxing moves the nearest atoms: 6 Nb by 0.16 Å inwards on average.", "A learned potential (PET-OMat) finds the crystal itself ready to distort, which may be its own error, so DFT started from the undistorted crystal. Other minima weren't looked for, and one may be lower.", "The remaining notes are on the crystal's structure and ground state.", "The crystal lies 231 meV per atom above another structure of this formula, one built by analogy with a form of TaN, in space group P-62m.", "Another structure of this formula, one from the Materials Project in space group P-6m2, lies 225 meV per atom below the crystal."]}, "run_times": {"this_property": ["The learned potential PET-OMat, relaxations of a supercell with a vacancy (53 atoms, 1 defect position): 29 s on 16 vCPUs (AMD EPYC).", "r²SCAN relaxation in a fixed cell, 2 runs (3×3×3 k-mesh): 19 s (54 atoms, 4 steps) and 30 s (53 atoms, 6 steps) on 16 vCPUs (AMD EPYC).", "r²SCAN single point, 3 runs (53 atoms): from 15 s (3×3×3 k-mesh, spin-polarised) to 29 s (6×6×6 k-mesh) on 16 vCPUs, summing to 64 s.", "r²SCAN single point, 3 runs: from 1 s (2 atoms, 9×9×9 k-mesh) to 19 s (53 atoms, 3×3×3 k-mesh) on 4 vCPUs (AMD EPYC), summing to 22 s.", "Together these used 39 vCPU-minutes.", "Its runs, timed or not, include those on the perfect crystal, but not any shared ones behind its element's energy."]}}